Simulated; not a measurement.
{"formula": "YbU4N5", "space_group": "R-3m", "property": "band gap", "method": {"name": "HSE06, without phonons or spin–orbit coupling", "program": "dft", "known_error": "In our tests HSE06 gave no result for about one crystal in 500."}, "notes": ["The remaining notes are on the crystal's structure and ground state.", "r²SCAN binds trivalent Yb too weakly, by about 0.6 eV for each Yb atom beyond its usual error, and divalent YbCl₂ by 0.4, in our tests against measurement. It also puts Yb's filled 4f levels too high, which narrows the gap of a compound of divalent Yb or closes it.", "A partly filled 5f shell has several states in r²SCAN, and a calculation can end in one that is up to 0.1 eV per atom above the lowest, with another gap and another ranking of the magnetic orders. In our tests, r²SCAN's volumes for metals with moments on uranium ran from 4% too small to 7% too large. In our tests against measurement, r²SCAN bound U₂N₃ too strongly, by 0.12 to 0.15 eV per atom, though it had UN's formation energy right.", "DFT can miss strong correlation in the 5f bands of uranium, so the real states at the Fermi level may be quite different.", "r²SCAN can give a metal moments that are too large, or that the real one lacks, and can choose the wrong order."], "caution": "The crystal's structure or ground state is in some doubt; see the notes after the results.", "structure": {"cell": {"a": 3.418, "c": 43.443}, "sites": [["Yb", "3a", 0, 0, 0], ["U", "6c", 0, 0, 0.2005], ["U", "6c", 0, 0, 0.399], ["N", "3b", 0, 0, 0.5], ["N", "6c", 0, 0, 0.099], ["N", "6c", 0, 0, 0.2998]], "relaxed_in": "r²SCAN", "starting_structure": "a guess, made by putting other elements into another crystal's structure, and relaxing or resizing it with learned potentials"}, "values": {"band_gap_eV": null}, "ground_state": {"method": "r²SCAN", "program": "dft", "energy_above_hull_meV_per_atom": 10, "band_gap_eV": 0.0, "band_gap_with_spin_orbit_eV": 0.0, "magnetic_order": "ferrimagnetic", "kind_of_order_is_decided_in_this_method": false}, "notes_on_the_results": {"notes": ["HSE06 gave no result. The electrons did not reach self-consistency.", "The remaining notes are on the crystal's structure and ground state.", "The ground state's moments on uranium are the spins alone, without the orbital moments that spin–orbit coupling brings. The real moments on uranium, and their order, may be quite different, and in many such metals they vanish.", "The magnetic order is undecided, since the lowest states are too close to rank with confidence.", "Spin–orbit coupling takes the ground state's density of states at the Fermi level from 0.88 to 1.08 per eV per atom. So large a change may come from a sharp peak, and is then unreliable."]}, "run_times": {"this_property": ["HSE06 single point with band energies, with its SCF unconverged, 8 runs (10 atoms, 121 k-points, bands at 6 k-points, spin-polarised): 50 s to 11 min each on 16 vCPUs (Intel Xeon), summing to 52 min.", "PBEsol+U single point, 9 runs (10 atoms, 25 k-points, spin-polarised): 46 s to 8.1 min each on 4 vCPUs (Intel Xeon), summing to 39 min.", "PBEsol+U search for the lowest filling of the orbitals (10 atoms, 25 k-points, spin-polarised, light settings): 3.8 min on 4 vCPUs (Intel Xeon).", "PBEsol+U single point, with its SCF unconverged, 2 runs (10 atoms, 25 k-points, spin-polarised): 1.7 to 6.3 min each on 4 vCPUs (Intel Xeon).", "Together these used 17 vCPU-hours."]}}